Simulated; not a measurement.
{"material": "amorphous Sb₄₅Ge₂₅Te₁₆Se₁₄", "nominal_atomic_percent": {"Ge": 25.0, "Sb": 45.0, "Se": 14.0, "Te": 16.0}, "how_its_cells_were_made": "A learned potential (a NEP) cooled 6 melts of about 100 atoms (starting temperature 1200 K) at 0.7 K/ps, under 0.3 GPa, and another, PET-MAD, annealed them. VASP, in r²SCAN+rVV10 without spin, then relaxed each glass's atoms and volume at 0 K. The melts were cooled under a load, which was chosen to bring six trial glasses near their measured densities. So fast a quench leaves more disorder than a real glass has, and the composition may really crystallise or unmix.", "cell": "Number 1 of 6. One cell's values scatter about the glass's.", "atoms_in_the_cell": {"Ge": 25, "Sb": 44, "Se": 14, "Te": 16}, "structure": {"method": "A learned potential's quench, last relaxed in r²SCAN+rVV10 by our DFT code.", "cubic_cell_side_angstrom": 14.407, "positions_angstrom": {"Ge": [[12.13, 4.01, 1.71], [8.51, 3.08, 3.33], [3.1, 10.9, 10.28], [12.96, 7.65, 8.68], [9.0, 5.04, 7.53], [9.73, 0.68, 7.43], [2.98, 12.71, 12.48], [11.38, 8.81, 11.67], [2.85, 4.3, 10.79], [6.2, 2.62, 6.04], [7.55, 12.27, 6.26], [0.42, 5.99, 8.5], [3.89, 6.25, 12.25], [9.69, 4.52, 1.74], [1.26, 12.18, 4.16], [8.57, 0.49, 11.23], [0.49, 10.75, 13.86], [6.16, 2.94, 2.55], [10.48, 0.73, 9.73], [7.64, 12.64, 10.77], [4.07, 0.53, 8.53], [11.41, 4.22, 7.84], [1.27, 4.39, 14.31], [7.94, 4.26, 5.39], [9.95, 12.81, 6.49]], "Sb": [[13.86, 9.88, 9.92], [8.15, 9.93, 13.47], [4.54, 6.4, 6.69], [6.4, 1.98, 0.06], [9.29, 11.14, 1.46], [6.6, 11.32, 2.61], [4.97, 5.33, 2.52], [2.8, 7.1, 8.91], [9.11, 10.33, 10.5], [13.81, 2.57, 11.07], [7.14, 8.29, 9.8], [13.93, 11.91, 6.31], [13.55, 4.96, 3.78], [2.38, 3.11, 5.49], [4.25, 3.6, 7.59], [1.77, 9.69, 8.23], [9.52, 0.6, 3.07], [0.95, 1.89, 8.71], [8.49, 6.97, 1.93], [2.81, 5.75, 4.44], [12.37, 8.5, 1.11], [8.03, 14.11, 0.7], [10.29, 8.92, 3.07], [7.11, 9.89, 5.1], [8.49, 6.2, 11.38], [7.06, 13.76, 4.1], [0.13, 7.37, 2.62], [11.82, 12.87, 4.52], [6.16, 12.99, 8.5], [13.5, 0.09, 7.47], [12.99, 1.19, 4.84], [6.88, 6.49, 4.33], [4.3, 9.7, 5.86], [4.88, 1.19, 4.13], [3.37, 11.65, 2.36], [14.36, 3.89, 6.91], [11.12, 3.19, 10.34], [11.87, 8.39, 6.27], [10.21, 0.46, 13.36], [12.13, 13.1, 10.25], [6.07, 8.23, 0.15], [6.73, 2.55, 11.29], [10.94, 11.18, 8.37], [1.11, 0.8, 1.15]], "Se": [[11.42, 6.75, 10.29], [1.55, 3.27, 2.0], [4.62, 1.09, 10.88], [1.11, 0.22, 3.76], [5.14, 10.63, 8.84], [0.38, 5.09, 10.84], [13.41, 10.9, 1.33], [10.72, 2.43, 6.15], [9.9, 7.7, 13.34], [2.47, 2.95, 12.85], [7.41, 1.3, 7.76], [2.82, 10.48, 0.03], [0.44, 12.78, 12.72], [11.0, 12.4, 12.56]], "Te": [[11.17, 6.01, 4.86], [6.33, 5.64, 13.32], [0.19, 8.51, 5.2], [6.16, 12.09, 12.82], [2.49, 6.68, 0.08], [0.41, 8.61, 12.28], [6.9, 4.74, 9.24], [4.74, 8.74, 11.92], [8.87, 7.68, 7.38], [3.63, 8.91, 3.22], [13.1, 4.92, 13.88], [12.25, 1.43, 1.58], [3.8, 14.38, 0.61], [9.01, 3.4, 13.9], [3.49, 12.47, 5.72], [2.19, 13.38, 9.63]]}}, "density": {"method": "The volume that VASP's r²SCAN+rVV10 gave after the learned potential's quench.", "known_error": "It was about 4% under the measured density in 32 chalcogenide glasses and films.", "g_per_cm3": 5.73}, "thermal_conductivity": {"method": "Calculated by the harmonic theory of Allen and Feldman, in r²SCAN+rVV10 without spin, by our plane-wave PAW DFT code. That relaxed the cell's atoms again at its volume, to 0.003 eV/Å, and found its force constants by perturbation theory, at 300 eV and Γ. They were interpolated to 4×4×4 wavevectors. The long-ranged forces of the Born charges are left out in this cell, where the filled and empty levels at that k-point, which may be a defect's, lie within 0.5 eV, and the levels there are smeared by 0.05 eV. A mode's diffusivity sums its couplings to the others by the heat flux, and we gave that sum's delta function a Gaussian's standard deviation of 0.35 meV, which is four spacings of the lower half of the modes. The modes have Bose–Einstein statistics, and the structure is frozen at every temperature. Anharmonicity, the long free paths of sound waves, any electrons' heat and a film's interfaces are left out.", "known_error": "It usually reads low, and it failed its check on changes. For about 35 chalcogenide glasses and films at room temperature, it gave a median of about 0.75 of the measured value, and 0.6 to 1.15 for eight in ten. Most bulk selenides read about 0.7, as did Ge₂Sb₂Te₅, the best-measured film, while one laboratory's films and two Te-rich glasses mostly read high. It followed the changes among bulk Ge–Ga–Se glasses, but among like tellurides it did worse than assuming none. Other temperatures are unchecked, and many such glasses soften or crystallise below 600 K.", "cautions": ["Some of these results are doubtful; see the notes after them."], "at_300_k_w_per_m_k": 0.167, "along_x_y_and_z_at_300_k_w_per_m_k": [0.171, 0.16, 0.169], "by_temperature_w_per_m_k": {"100 K": 0.155, "150 K": 0.162, "200 K": 0.165, "250 K": 0.166, "300 K": 0.167, "400 K": 0.167, "500 K": 0.168, "600 K": 0.168}, "notes_on_the_results": {"cautions": ["In this cell, some interpolated modes away from Γ are imaginary, and are left out."]}}, "run_times": ["r²SCAN+rVV10 relaxation, perturbation theory and Allen–Feldman sums in our DFT code (99 atoms): 1,003 s on 16 vCPUs (AMD EPYC)."]}